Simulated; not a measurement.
{"formula": "GeSi", "space_group": "F-43m", "property": "point defect", "of": {"defect": "interstitial Si"}, "method": {"name": "HSE06 supercell at one k-point, with the atoms held where r²SCAN left them after a search in PBEsol, and corrected for its size, with r²SCAN's changes of energy in a larger supercell of 256 atoms", "program": "VASP 6.6.1, with our DFT code for the band gap and the permittivities, our DFT code for the step to the valence-band top, and pydefect 0.10.1 for the correction", "known_error": "This sort of defect wasn't checked systematically, but donors' levels deeper than 0.1 eV were 0.3 eV from measured ones on average, and anion vacancies' 0.5 eV; those tests had no larger supercell. Any check of this hybrid's levels against measurement, here or in the notes, used r²SCAN's step from the supercell's highest filled level to the valence-band top. None was repeated with the hybrid's own step, which is used here. That step is calculated in our DFT code, and is taken to be the same in VASP. None of our checks against measurement used the larger supercell that is used here, or its k-point."}, "caution": "Some of these results are doubtful; see the notes after them.", "values": {"host_band_gap_eV": 1.1, "stable_charges": [2, 0], "further_charges_may_be_stable": true, "transition_levels": [{"charges": "+2/0", "above_valence_band_eV": 0.44, "below_conduction_band_eV": 0.66}]}, "structure": {"cell": {"a": 5.545}, "sites": [["Ge", "4a", 0, 0, 0], ["Si", "4c", 0.25, 0.25, 0.25]], "relaxed_in": "r²SCAN", "starting_structure": "a calculated one from the Materials Project"}, "ground_state": {"method": "r²SCAN", "program": "our DFT code", "energy_above_hull_meV_per_atom": 13, "magnetic_order": "none"}, "notes_on_the_results": {"notes": ["Charges from +4 to −2 were calculated, in a supercell of 54 atoms whose images lie 11.8 Å apart. There, at one mean-value k-point, away from Γ, VASP relaxed 31 defect structures with PBEsol, and then, with r²SCAN, the best at each charge that the defect held. A relaxation stops, often at its first step in the second functional, once it is predicted to gain under 4 meV more in the first or 8 meV in the second, and that gain is counted. One that runs out of steps may have up to 50 meV left. The size correction (after Kumagai and Oba) uses a static permittivity of 13.0.", "VASP then ran HSE06 on four of the defect's structures and on the perfect cell, with the atoms held. Those are the states that were stable in r²SCAN or might become so, and the hybrid hasn't tested any other charge. The valence-band top is the perfect cell's highest level, moved by HSE06's own step from its k-point to the true top, and the gap of 1.1 eV is HSE06's by our DFT code. The step from the perfect cell's highest filled level to the valence-band top is 0.26 eV, by two HSE06 runs in our DFT code on r²SCAN's structures: the perfect supercell at its one k-point, and the crystal's own cell on a k-mesh. Having only one k-point shifts that level, usually downwards through the exact exchange, and counting the step from it cancels that error.", "With r²SCAN, VASP also relaxed the states that come within 1 eV of being stable in a larger supercell, of 256 atoms whose images lie 19.2 Å apart, and corrected them likewise. That changed their energies by +0.01 eV at +2, +0.25 eV at +1, +0.06 eV at 0 and +0.04 eV at −1. That cell is body-centred cubic, and its one k-point, the zone's corner P, at (¼, ¼, ¼), keeps the whole symmetry of a tetrahedral site. The first cell's k-point doesn't, and so it splits degenerate levels, and can lower a defect's energy and distort it falsely. So a distortion that is described here may be partly or wholly false. HSE06 wasn't run in that cell, and its energies at those charges are given the same changes.", "Not every state passed its checks in the larger supercell: at a charge of −2, its relaxation there used all its steps, and may not have come to rest. So that cell gives no settled energy at a charge of −2. Any figure for that charge is only rough, and takes its change from the nearest states that passed, as +0.04 eV at −2.", "In the larger supercell, at a charge of +1, a filled and an empty orbital of the same spin lie within 0.13 eV, and the atoms may have stopped short of a distortion that would split them further. So the energy at a charge of +1 turns on that, and isn't settled.", "As the Fermi level rises through the gap, the defect's charge goes from +2 to 0. (+2/0) lies 0.44 eV above the valence-band top and 0.66 eV below the conduction-band bottom. It takes more than one electron at once, but the energy at a charge of +1 isn't settled, so a negative U isn't shown. It isn't known whether the defect can turn negative.", "At a charge of +2, it has 4 Si at 2.46 to 2.50 Å and 6 Ge at 2.83 to 2.85 Å. At a charge of 0, it has 3 Si at 2.32 to 2.35 Å and 1 Ge at 2.38 Å, and one Ge atom has moved 2.3 Å away from it.", "At a charge of 0 it has pushed one Ge so far that it may have taken that atom's site, and left that atom as the interstitial. The two may then cost less apart. Only the nearest neighbours are listed, so longer bonds may be left out.", "Another form of this crystal is 5 meV per atom lower, so this one may be unstable to a distortion that this supercell can't hold.", "The remaining notes are on the crystal's structure and ground state.", "At its size, the gap in r²SCAN is typically 20 to 40% too narrow, by our tests, and can be under half the real one."]}, "run_times": {"this_property": ["Our DFT code, r²SCAN single point (2 atoms, 6×6×6 k-mesh): 2 s on 4 vCPUs (AMD EPYC 9R05).", "Our DFT code, HSE06 single point with band energies (2 atoms, 7×7×7 k-mesh, bands at 2 k-points): 6 s on 16 vCPUs (AMD EPYC).", "Our DFT code, r²SCAN single point with band energies (2 atoms, 432 k-points, bands at 4 k-points): 3 s on 4 vCPUs (Intel Xeon 6975P-C).", "Our DFT code, r²SCAN DFPT Γ-point phonons, permittivity and Born charges with their ground state (2 atoms, 7×7×7 k-mesh, 10×10×10 k-mesh for the density and further k-points of its own for the field's response): 12 s on 4 vCPUs (Intel Xeon 6975P-C).", "pydefect, finite-size charge corrections, 35 runs: 2 to 4 s each on 4 vCPUs, summing to 84 s.", "Our DFT code, HSE06 single point of the perfect supercell for the step to the valence-band top (54 atoms, 1 k-point): 18 s on 16 vCPUs (Intel Xeon).", "Our DFT code, HSE06 single point with band edges for the step to the valence-band top (2 atoms, 576 k-points): 9 s on 16 vCPUs (Intel Xeon).", "Its runs, timed or not, include those on the perfect crystal, and the semilocal search for the defect's structures."]}}